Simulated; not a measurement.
{"formula": "ZrPt", "space_group": "Cmcm", "property": "electric field gradients and quadrupole couplings", "method": {"name": "r²SCAN", "program": "dft", "known_error": "These runs use's own PAW data, which differ from the ground state's."}, "notes": ["The gradients are for atoms at rest. Vzz is the tensor's principal value of largest size. A coupling is the size of eQVzz/h, for the isotope's tabulated quadrupole moment Q (Stone, IAEA, INDC(NDS)-0833, 2021).", "Spin–orbit coupling is left out, which can move the gradients at and beside Pt. In our tests it moved some heavy elements' by next to nothing, and Bi's in Bi₂Se₃ by over half.", "We haven't compared a gradient at Pt with measurement, so the known error doesn't cover it."], "caution": "Some of these results are doubtful; see the notes after them.", "structure": {"cell": {"a": 3.442, "b": 10.397, "c": 4.279}, "sites": [["Zr", "4c", 0, 0.1411, 0.25], ["Pt", "4c", 0, 0.4077, 0.25]], "relaxed_in": "r²SCAN", "starting_structure": "a guess, made by putting other elements into a known structure and scaling its cell"}, "values": {"sites": {"Zr": {"Vzz_1e21_V_per_m2": -1.15, "asymmetry": 0.93, "isotope": "91Zr", "quadrupole_coupling_size_MHz": 4.88, "highest_NQR_line_MHz": 1.3}, "Pt": {"Vzz_1e21_V_per_m2": 30.0, "asymmetry": 0.39, "Vzz_axis": "along a"}}}, "ground_state": {"method": "r²SCAN", "program": "dft", "energy_above_hull_meV_per_atom": 0, "magnetic_order": "none"}, "notes_on_the_results": {"notes": ["By Löwdin's projections in the DFT code, Pt's d orbitals hold 8.90 electrons, and dxy + dx²−y² − (dxz + dyz)/2 − dz² is −0.07, with z along the axis of Vzz. These counts move charge from anions to cations, so they compare only between sites with like neighbours, and to about 0.03 electron. A positive imbalance makes Vzz more positive, but uneven p orbitals, which aren't counted, often outweigh it.", "The gradient at Pt is what is left of large parts that cancel.", "At Zr, a coarser mesh of k-points may change the gradient by up to a quarter, or by 0.04 × 10²¹ V/m² where it is small.", "Where the asymmetry is near 1, Vzz's sign and axis say little.", "The remaining notes are on the crystal's structure and ground state.", "The crystal's relaxation began in space group P2_1/m with 4 atoms in the primitive cell, and ended within 0.03 Å of the higher symmetry of space group Cmcm."]}, "run_times": {"this_property": ["r²SCAN single point with electric field gradients (4 atoms, 13,068 k-points): 96 s on 16 vCPUs (Intel Xeon).", "r²SCAN single point with electric field gradients on a coarser k-mesh as a check (4 atoms, 4,992 k-points): 2.0 min on 4 vCPUs (Intel Xeon).", "r²SCAN single point (4 atoms, 2,772 k-points): 18 s on 16 vCPUs (Intel Xeon).", "Together these used 39 vCPU-minutes."]}}